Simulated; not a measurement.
{"formula": "Na2Ti3Cl8", "space_group": "C2/m", "property": "magnetic ground state among collinear orders", "method": {"name": "r²SCAN+U (U = 1.4 eV on Ti)", "program": "dft", "known_error": "On oxides and halides with a U in our tests, it told rightly whether a magnet has a net moment or is an antiferromagnet in 158 of 184, missed measured ordered moments by 0.3 μB on average, and gave an order to 10 of 11 that really have none. Its competing phases and elements may have used one too. Put on one zero, their energies agreed within 0.13 meV per atom in nine of ten, but about one magnetic run in fifty ended in another state."}, "notes": ["The moments are spins alone, and a site's is that within a sphere whose radius is about 0.4 of its atom's shortest bond.", "A label such as Ti2 counts that element's sites, in the structure's order.", "In our tests on five chlorides and bromides, the gap in r²SCAN with a U was up to 1.5 eV too narrow.", "With a U, an order of the d orbitals can distort a crystal far more than it really does."], "caution": "Some of these results are doubtful; see the notes after them.", "values": {"magnetic_order": "ferrimagnetic", "kind_of_order_is_decided_in_this_method": false, "net_moment_μB_per_formula_unit": 2.0, "magnetisation_T": 0.073, "site_moments_μB": {"Ti2": 1.57, "Ti1": -1.56}, "list_of_orders": [{"order": "spins opposed in 2/3 of the Ti–Ti pairs at 3.77 Å, 2/3 at 6.53 Å and 1/3 at 6.87 Å", "energy_meV_per_magnetic_atom": -15.7}, {"order": "the ground state's order (spins opposed in 2/3 of the Ti–Ti pairs at 3.77 Å, 2/3 at 6.53 Å and 2/3 at 6.87 Å)", "energy_meV_per_magnetic_atom": -15.7}, {"order": "spins opposed in 2/3 of the Ti–Ti pairs at 3.77 Å, 1/3 at 6.53 Å and 1/3 at 6.87 Å", "energy_meV_per_magnetic_atom": -14.2}, {"order": "spins opposed in 2/3 of the Ti–Ti pairs at 3.77 Å, 1/3 at 6.53 Å and 2/3 at 6.87 Å", "energy_meV_per_magnetic_atom": -14.2}, {"order": "parallel spins", "energy_meV_per_magnetic_atom": 0}]}, "structure": {"cell": {"a": 12.965, "b": 7.516, "c": 7.844, "beta": 123.5}, "sites": [["Na", "4i", 0.3413, 0, 0.5264], ["Ti", "2a", 0, 0, 0], ["Ti", "4e", 0.25, 0.25, 0], ["Cl", "4i", 0.0959, 0, 0.786], ["Cl", "4i", 0.3994, 0, 0.2213], ["Cl", "8j", 0.1605, 0.2384, 0.2216]], "relaxed_in": "r²SCAN+U (U = 1.4 eV on Ti)", "starting_structure": "a measured one from the Crystallography Open Database"}, "ground_state": {"method": "r²SCAN+U", "program": "dft", "energy_above_hull_meV_per_atom": 3}, "notes_on_the_results": {"notes": ["By their coarse meshes of k-points, the list's energies can be several meV off.", "The crystal's structure is within 0.1 Å of space group R-3m.", "The crystal's relaxation began in space group R-3m with 13 atoms in the primitive cell, and didn't keep that symmetry.", "The magnetic order is undecided, since the lowest states are too close to rank with confidence. One of them has opposed spins and no net moment, and the values are for another. Spins are opposed in all of the Ti1–Ti2 pairs at 3.75 Å and in none of the Ti2–Ti2 pairs at 3.76 Å.", "This is the lowest state found from seven collinear starts. The list's distances and energies, per Ti, are from rougher runs with fewer k-points, on the structure relaxed from parallel spins. With the two compared states relaxed and with the full k-points, this state lies 17.1 meV per Ti below parallel spins. The list leaves out further states, from 0.0 up.", "The electrons with a U may settle in several states, and this is the lowest that a search found in this cell. The orbitals with a U have less symmetry than the starting structure, and the atoms were free to follow. A run that starts from free atoms' orbitals, with high parallel spins, ends instead in another insulating state. That lies 4 meV per atom above the lowest state that a search of the orbitals finds, with both on a starting guess that a learned potential had relaxed and DFT hadn't."]}}